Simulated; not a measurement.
{"formula": "Cu(NO3)2", "space_group": "Pmn2_1", "property": "electronic permittivity and Born charges", "method": {"name": "HSE06 perturbation theory, with the ions held, on the structure from r²SCAN, in its magnetic order", "program": "dft", "known_error": "In our tests of HSE06 on 15 magnetic insulators, beside four in which it gave no value or didn't finish, the electronic permittivity was typically 6% from the measured one, and no crystal's mean error was much over 10%, except in two compounds of Eu, whose values were 20 and 51% too high."}, "notes": ["The indices and the reflectance, at normal incidence, hold well below the gap and above the vibrations, and the polarisability is by Clausius and Mossotti's relation. A single permittivity is a mean over directions, and the single index and the reflectance follow from the mean electronic permittivity. The principal indices are listed lowest first, and the birefringence is their spread.", "Tensors have x along a and y in the plane of a and b, and a Born tensor is that of the atom at its site's listed position, with a row for each direction of the field. An element's sites are numbered in the structure's order.", "The structure's stability wasn't tested in HSE06.", "The remaining notes are on the crystal's structure and ground state.", "r²SCAN can choose the wrong magnetic order, or give one to a crystal that really has none."], "caution": "Some of these results are doubtful; see the notes after them.", "values": {"electronic_permittivity": 2.52, "refractive_index": 1.59, "principal_refractive_indices": [1.524, 1.602, 1.638], "birefringence": 0.114, "reflectance_below_the_gap": 0.052, "electronic_polarisability_Å3_per_formula_unit": 9.49, "electronic_permittivity_tensor": [[2.68, 0, 0], [0, 2.32, 0], [0, 0, 2.57]], "born_charges_e": [{"site": "Cu", "mean": 2.22, "tensor": [[2.61, -0.25, -0.39], [0.03, 1.91, -0.37], [0.24, -0.21, 2.15]]}, {"site": "N1", "mean": 2.05, "tensor": [[3.71, 0, 0], [0, 1.21, 0.81], [0, 0.93, 1.24]]}, {"site": "N2", "mean": 2.13, "tensor": [[3.7, 0, 0], [0, 0.85, -0.88], [0, -0.89, 1.83]]}, {"site": "N3", "mean": 2.03, "tensor": [[0.35, -0.19, 0.12], [-0.17, 2.74, -0.55], [-0.19, 0.88, 2.99]]}, {"site": "O1", "mean": -0.81, "tensor": [[-0.86, 0, 0], [0, -0.78, -0.47], [0, -0.54, -0.8]]}, {"site": "O2", "mean": -0.83, "tensor": [[-0.83, 0, 0], [0, -0.6, 0.46], [0, 0.55, -1.07]]}, {"site": "O3", "mean": -1.15, "tensor": [[-2.43, -0.41, -0.24], [-0.25, -0.52, -0.18], [-0.26, -0.24, -0.5]]}, {"site": "O4", "mean": -1.15, "tensor": [[-2.43, -0.28, 0.44], [-0.26, -0.4, 0.17], [0.38, 0.14, -0.64]]}, {"site": "O5", "mean": -1.12, "tensor": [[-0.34, 0.05, -0.02], [0.05, -0.94, -0.33], [-0.02, -0.72, -2.08]]}, {"site": "O6", "mean": -1.04, "tensor": [[-0.3, -0.01, -0.09], [-0.06, -1.19, 0.66], [0.11, 0.4, -1.65]]}, {"site": "O7", "mean": -1.05, "tensor": [[-0.33, 0.15, -0.01], [0.17, -1.94, -0.09], [0.07, -0.42, -0.88]]}]}, "measured": ["Measured on Cu(NO3)2 (phase not stated): refractive index 1.734 (at 589 nm, greatest principal value).", "Measured on Cu(NO3)2 (phase not stated): refractive index 1.719 (at 589 nm, middle principal value)."], "structure": {"cell": {"a": 11.124, "b": 5.077, "c": 8.361}, "sites": [["Cu", "4b", 0.249, 0.2259, 0], ["N", "2a", 0, 0.2296, 0.0412], ["N", "2a", 0, 0.7812, 0.4735], ["N", "4b", 0.2105, 0.23, 0.67], ["O", "2a", 0, 0.0483, 0.9463], ["O", "2a", 0, 0.6658, 0.6002], ["O", "4b", 0.0962, 0.332, 0.0951], ["O", "4b", 0.096, 0.8489, 0.401], ["O", "4b", 0.2015, 0.3799, 0.7896], ["O", "4b", 0.2118, 0.3202, 0.5339], ["O", "4b", 0.2182, 0.9838, 0.6949]], "relaxed_in": "r²SCAN", "starting_structure": "a calculated one from the Materials Project"}, "ground_state": {"method": "r²SCAN", "program": "dft", "energy_above_hull_meV_per_atom": 0, "magnetic_order": "antiferromagnetic"}, "notes_on_the_results": {"notes": ["Where the gap without exact exchange is narrow or closed, as it is here, HSE06's electronic permittivity can be far off.", "The remaining notes are on the crystal's structure and ground state.", "Without a U, the gap in r²SCAN of a compound with moments on an open d shell can be several times too narrow."]}, "run_times": {"this_property": ["HSE06 single point (36 atoms, 24 k-points, spin-polarised): 3.1 min on 16 vCPUs (AMD EPYC).", "HSE06 DFPT permittivity and Born charges with their ground state (36 atoms, 24 k-points, further k-points of its own for the field's response, spin-polarised): 15 min on 32 vCPUs (AMD EPYC).", "Together these used 8.7 vCPU-hours."]}}